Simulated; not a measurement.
{"formula": "Ag2TcCl6", "space_group": "R-3", "property": "relaxed structure and formation energy", "method": {"name": "r²SCAN+rVV10", "program": "dft", "known_error": "On layered crystals in our tests, it missed measured formation enthalpies by 0.08 eV per atom and volumes by 1.9% on average. Its competing phases and elements may have used any of our builds. Put on one zero, their energies agreed within 0.13 meV per atom in nine of ten, but about one magnetic run in fifty ended in another state."}, "notes": ["The hull is built from a list of measured and predicted phases of these elements, in the same method. Most of those were relaxed by a learned potential and then loosely by DFT, which in a few left the potential's cell as it was.", "In our tests the cohesive energies of 22 transition metals missed by 0.4 eV per atom on average, and a compound carries its elements' errors in proportion.", "The density takes Tc's mass number as 98.", "The formation energy is relative to fcc Ag, hcp Tc and Cl₂ molecules.", "Technetium has no stable isotope, so this crystal is radioactive.", "Its gap is called direct or indirect in the zone of the magnetic cell, which is twice as large as the crystal's primitive cell and folds its bands.", "Without a U, the gap in r²SCAN+rVV10 of a compound with moments on an open d shell can be several times too narrow.", "r²SCAN+rVV10 can choose the wrong magnetic order, or give one to a crystal that really has none."], "caution": "Some of these results are doubtful; see the notes after them.", "values": {"formation_energy_eV_per_atom": -0.907, "energy_above_hull_meV_per_atom": 0, "cohesive_energy_eV_per_atom": 3.22, "band_gap_eV": 1.5, "gap_is_direct": false, "least_direct_gap_eV": 1.64, "density_g_per_cm3": 4.33, "volume_Å3_per_atom": 22.45, "magnetic_order": "antiferromagnetic", "kind_of_order_is_decided_in_this_method": true, "net_moment_μB_per_formula_unit": 0.0, "dimensions_of_bonding": 2, "is_polar": false, "nearest_neighbours_Å": {"Tc–Cl": 2.36, "Ag–Cl": 2.56}, "neighbours": {"Ag": "6 Cl (3 at 2.56 and 3 at 3.15 Å) [3 more Cl at 3.70 Å]", "Tc": "6 Cl at 2.36 Å [TcCl₆ octahedron]", "Cl": "1 Tc at 2.36 Å and 2 Ag at 2.56 and 3.15 Å"}, "shortest_distances_of_other_pairs_Å": {"Ag–Tc": 3.85}, "lowest_mixture_of_other_formulas": [{"formula": "TcCl4", "space_group": "Pbca", "share_of_atoms": 0.556, "formation_energy_eV_per_atom": -1.039, "structure_is_from": "the Materials Project"}, {"formula": "AgCl", "space_group": "Fm-3m", "share_of_atoms": 0.444, "formation_energy_eV_per_atom": -0.673, "structure_is_from": "the Materials Project"}], "energy_above_that_mixture_meV_per_atom": -30}, "structure": {"cell": {"a": 6.478, "c": 16.683}, "sites": [["Ag", "6c", 0, 0, 0.231], ["Tc", "3a", 0, 0, 0], ["Cl", "18f", 0.0508, 0.3197, 0.0816]], "relaxed_in": "r²SCAN+rVV10", "before_relaxation": {"source": "a calculated one, made by putting other elements into a structure from the Materials Project or the Crystallography Open Database and relaxing it with the learned potential PET-OMat", "space_group": "R-3", "cell": {"a": 6.747, "c": 18.749}, "sites": [["Ag", "6c", 0, 0, 0.3119], ["Tc", "3a", 0, 0, 0], ["Cl", "18f", 0.0149, 0.2946, 0.0729]]}}, "notes_on_the_results": {"notes": ["DFT reaches this structure both by itself and after a learned potential has taken the relaxation's first steps. No distortion of lower symmetry was looked for, except any that an order of spins or orbitals brings, so the crystal may be unstable against one.", "The crystal's relaxation moved far from the starting structure.", "Through its 6 Cl, Ag shares a face with 1 Tc, edges with 3 Ag, and corners with 3 Tc. Through its 6 Cl, Tc shares faces with 2 Ag, and corners with 6 Ag.", "The strongest bonds, judged by their lengths, form layers, and the shortest contact between those is Ag–Cl at 3.15 Å. The longer bonds between the layers would make it count as three-dimensional if all were about 0.1 Å shorter, so calling it layered says little about how firmly the layers hold.", "In its magnetic order, a distortion strains the crystal by up to 0.2% and shifts atoms by up to 0.01 Å, which is averaged out in the structure that is given."]}, "run_times": {"relaxation_and_ground_state": ["r²SCAN+rVV10 single point, 9 runs: from 4 s (9 atoms, 3×3×3 k-mesh, light settings) to 10 s (9 atoms, 50 k-points, spin-polarised) on 4 vCPUs (AMD EPYC), summing to 63 s.", "r²SCAN+rVV10 single point, 6 runs (spin-polarised, light settings): from 8 s (18 atoms, 49 k-points) to 17 s (18 atoms, 64 k-points) on 16 vCPUs (AMD EPYC), summing to 64 s.", "r²SCAN+rVV10 relaxation, 4 runs (spin-polarised): from 9 s (9 atoms, 6×6×6 k-mesh, 2 steps) to 28 s (18 atoms, 108 k-points, 4 steps) on 16 vCPUs (AMD EPYC), summing to 65 s.", "r²SCAN+rVV10 relaxation (9 atoms, 3×3×3 k-mesh, spin-polarised, 2 steps): 8 s on 4 vCPUs (AMD EPYC).", "r²SCAN+rVV10 single point with band energies, 2 runs (18 atoms, 108 k-points, spin-polarised): 27 s (bands at 59 k-points) and 38 s (bands at 114 k-points) on 16 vCPUs (AMD EPYC).", "Together these used 56 vCPU-minutes."]}}